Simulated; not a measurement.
{"formula": "BaIr2Zn5", "space_group": "Immm", "property": "optical response and colour of a metal", "method": {"name": "r²SCAN", "program": "dft", "known_error": "In our tests on 21 metals, its reflectance near 633 nm missed the measured one by 4 percentage points in the median, but by 19 to 28 in copper, TiN and AuAl₂, and in an earlier test by 38 in VN."}, "notes": ["The spectrum is that of independent particles, without local fields or spin–orbit coupling. The free electrons' damping isn't calculated, but taken as 0.1 eV. The transitions between bands are smeared by 0.1 eV, and their lifetimes, which would smooth peaks and dips, are left out.", "A reflectance is a flat surface's at normal incidence, and the colour is that of its mirror reflection in daylight. They and ε are means over polarisations. The film is free-standing and has that mean ε, and the sunlight is AM1.5G. The sphere is far smaller than the wavelength, and a value for a range is a mean over photon energy. The dip is the lowest clear local minimum from 390 to 750 nm, and its place is only rough.", "The lowest plasmon is taken as the first energy at which ε₁ rises through zero with an ε₂ under 2, or under 5 if that zero is sharp. The strongest peak of energy loss can lie far higher. Over 8 eV ε₁ often grazes zero, so the plasmon can be many eV wide, and another zero could have counted. Its energy hasn't been tested against measurement."], "values": {"unscreened_plasma_energy_of_free_electrons_eV": 4.2, "least_unscreened_plasma_energy_over_polarisations_eV": 3.34, "polarisation_of_plasmon_and_onset": "along a", "lowest_plasmon_eV": 11.12, "interband_onset_eV": null, "reflectance_percent": {"450 nm": 54, "550 nm": 59, "633 nm": 55, "650 nm": 55}, "permittivity_at_633_nm": {"ε1": -3.5, "ε2": 17}, "dip_in_reflectance": {"wavelength_nm": 640, "reflectance_percent": 55}, "interband_ε2": {"0.5 eV": 59, "0.75 eV": 33, "1 eV": 23, "1.25 eV": 21, "1.5 eV": 23, "2 eV": 17, "3 eV": 7.2, "5 eV": 4.7}, "plasmonic_quality_−ε1/ε2_at_633_nm": 0.2, "colour_CIELAB": {"L*": 81, "a*": -4, "b*": 4, "C*": 5}, "sunlight_absorbed_by_an_opaque_piece_percent": 40, "daylight_through_a_10_nm_film_percent": 27, "width_of_hyperbolic_range_eV": 0.0, "absorption_of_a_small_sphere_in_water_um2_per_um3": {"400 to 700 nm": 24, "700 to 1350 nm": 6.7}, "mean_interband_ε2_from_800_to_2500_nm": 29}, "structure": {"cell": {"a": 4.232, "b": 7.406, "c": 10.426}, "sites": [["Ba", "2a", 0, 0, 0], ["Ir", "4j", 0.5, 0, 0.2677], ["Zn", "2d", 0.5, 0, 0.5], ["Zn", "8l", 0, 0.1795, 0.3131]], "relaxed_in": "r²SCAN", "starting_structure": "a calculated one from the Alexandria database"}, "ground_state": {"method": "r²SCAN", "program": "dft", "energy_above_hull_meV_per_atom": 85, "magnetic_order": "none"}, "notes_on_the_results": {"notes": ["The free electrons' plasma energy is 4.20 eV (4.9 along a, 4.2 along b and 3.3 along c). The plasmon is given for light polarised along a, where the crystal conducts best. That polarisation's ε₁ first rises through zero at 1.18 eV, but with an ε₂ of 22 that is too damped to count as a plasmon. The lowest zero that is sharp, or has little loss, is the plasmon at 11.12 eV.", "For light polarised along a, the ε₂ of the transitions between bands is already over 1 at 0.3 eV, the lowest energy that is looked at, so no onset is given. A clear window, in which it stays under 1 just above the plasmon, is looked for only where the plasmon lies under 5 eV.", "At 633 nm, depending on the polarisation, it reflects 60% along a, 54% along b and 51% along c, a contrast of 9 points.", "The absorption of a small sphere of it in water has no strong, clear peak between 0.5 and 5 eV, but rises to 73 μm² per μm³ by 5 eV. The sphere's plasmon needs ε₁ near −3.5 and a small ε₂.", "From 3.09 eV to 5.34 eV, ε₁ is negative for one polarisation and positive for another, and that is the widest of several such stretches. But to count as hyperbolic it has to be larger in size than ε₂ in both, and no such range is 0.05 eV wide. Within that stretch it comes nearest at 4.33 eV, where ε is −2.0 + 4.5i along a, −0.33 + 4.7i along b and 2.3 + 5.2i along c."]}, "run_times": {"this_property": ["r²SCAN single point with independent-particle optics (8 atoms, 360 k-points, 117 bands, k·p interpolation between the k-points): 96 s on 4 vCPUs (AMD EPYC)."]}}